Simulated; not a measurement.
{"formula": "Rb2Zn3S4", "space_group": "Ibam", "property": "relaxed structure and formation energy", "method": {"name": "r²SCAN", "program": "dft", "known_error": "On compounds other than oxides and halides in our tests, it missed measured formation enthalpies by 0.06 eV per atom and volumes by 1.6% on average. Its competing phases and elements may have used any of our builds. Put on one zero, their energies agreed within 0.13 meV per atom in nine of ten, but about one magnetic run in fifty ended in another state."}, "notes": ["A learned potential took the relaxation's first steps, and DFT finished it. No distortion of lower symmetry was looked for, except any that an order of spins or orbitals brings, so the crystal may be unstable against one.", "The hull is built from a list of measured and predicted phases of these elements, in the same method. Most of those were relaxed by a learned potential and then loosely by DFT, which in a few left the potential's cell as it was.", "A label such as Zn1 counts that element's sites, in the structure's order.", "The formation energy is relative to bcc Rb, hcp Zn and orthorhombic S₈.", "Our list of phases has no other structure of this formula, so none was compared.", "The gap in r²SCAN is typically 20 to 30% too narrow, by our tests."], "structure": {"cell": {"a": 5.747, "b": 11.108, "c": 13.54}, "sites": [["Rb", "8j", 0.2337, 0.379, 0], ["Zn", "4a", 0, 0, 0.25], ["Zn", "8g", 0, 0.2754, 0.25], ["S", "16k", 0.2218, 0.1326, 0.1517]], "relaxed_in": "r²SCAN", "before_relaxation": {"source": "a calculated one from the Materials Project", "space_group": "Ibam", "cell": {"a": 5.748, "b": 11.114, "c": 13.534}, "sites": [["Rb", "8j", 0.2345, 0.3788, 0], ["Zn", "4a", 0, 0, 0.25], ["Zn", "8g", 0, 0.2759, 0.25], ["S", "16k", 0.2221, 0.1327, 0.1516]]}}, "values": {"formation_energy_eV_per_atom": -1.156, "energy_above_hull_meV_per_atom": 0, "cohesive_energy_eV_per_atom": 3.13, "band_gap_eV": 3.29, "gap_is_direct": true, "least_direct_gap_eV": 3.29, "density_g_per_cm3": 3.81, "volume_Å3_per_atom": 24.01, "magnetic_order": "none", "dimensions_of_bonding": 3, "is_polar": false, "nearest_neighbours_Å": {"Zn–S": 2.32, "Rb–S": 3.42}, "neighbours": {"Rb": "8 S at 3.42 to 3.59 Å [RbS₈ cube]", "Zn1": "4 S at 2.36 Å [ZnS₄ tetrahedron, angles 103 to 115°]", "Zn2": "4 S (2 at 2.32 and 2 at 2.43 Å) [ZnS₄ tetrahedron, angles 99 to 128°]", "S": "3 Zn (1 at 2.32, 1 at 2.36 and 1 at 2.43 Å) and 4 Rb at 3.42 to 3.59 Å"}, "shortest_distances_of_other_pairs_Å": {"Zn–Zn": 2.93, "Rb–Rb": 3.8, "Rb–Zn": 3.82}, "lowest_mixture_of_other_formulas": [{"formula": "Rb2ZnS2", "space_group": "Ibam", "share_of_atoms": 0.556, "formation_energy_eV_per_atom": -1.251, "structure_is_by_analogy": true}, {"formula": "ZnS", "space_group": "F-43m", "share_of_atoms": 0.444, "formation_energy_eV_per_atom": -0.982, "structure_is_from": "the Materials Project"}], "energy_above_that_mixture_meV_per_atom": -25}, "notes_on_the_results": {"notes": ["Through its 4 S, Zn1 shares edges with 2 Zn, and corners with 4 Zn (Zn–S–Zn 109°). Through its 4 S, Zn2 shares edges with 3 Zn, and corners with 2 Zn (Zn–S–Zn 109°). That count leaves out Rb.", "The relaxed crystal is itself among the listed phases, one from the Materials Project, and the Materials Project or the COD lists a sample in its space group.", "No moments survive from a start with parallel spins.", "The band gap is direct, at Γ."]}, "run_times": {"relaxation_and_ground_state": ["r²SCAN single point (18 atoms, 24 k-points, spin-polarised): 18 s on 4 vCPUs (AMD EPYC).", "r²SCAN single point (18 atoms, 135 k-points): 9 s on 16 vCPUs (AMD EPYC).", "r²SCAN relaxation (18 atoms, 24 k-points, 3 steps): 16 s on 4 vCPUs (AMD EPYC).", "r²SCAN single point with band energies (18 atoms, 24 k-points, bands at 58 k-points): 10 s on 16 vCPUs (AMD EPYC).", "r²SCAN single point with band energies (18 atoms, 24 k-points, bands at 15 k-points): 17 s on 4 vCPUs (AMD EPYC).", "Together these used 8.5 vCPU-minutes."]}}